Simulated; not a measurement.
{"formula": "C4H18Cl6Hg3N2O2S2", "space_group": "P-1", "property": "Seebeck coefficient against doping and temperature", "of": {"carriers": "holes"}, "method": {"name": "Boltzmann equation at a constant relaxation time, on HSE06's bands with spin–orbit coupling, as our own script fitted them to its levels and r²SCAN's", "program": "The DFT code and BoltzTraP2 26.3.1", "known_error": "In our only tests with gaps over 1 eV in r²SCAN, on three oxides and TiCoSb, whose gaps reach 2.2 eV, it fell short of all 14 measured coefficients, typically by a third."}, "notes": ["BoltzTraP2 interpolated the bands from 204 k-points that symmetry leaves distinct, and misses further points near the edges by about 1 meV.", "Each mass is that of one parabolic band with as many holes and the same conductivity or Seebeck coefficient.", "The values without an axis are for grains of all orientations side by side. In so low a symmetry the axes are the conductivity's principal ones, which are found anew at each doping and temperature.", "While one sign of carrier conducts, the coefficient depends on how the relaxation time changes with energy, and not on its length. The second set of values has scattering in proportion to the density of states, which in doped crystals missed measurements by more, nearly always falling short, and sometimes had the wrong sign.", "The highest power factor is sought among the dopings of 10¹⁷ to 10²¹ per cm³ that give the coefficient the carriers' own sign, and leave the Fermi level within 0.5 eV of the gap.", "Doping only moves the Fermi level in the static crystal's bands, which is crude at 10²¹ per cm³. Phonon drag and polarons are left out, and whether the crystal can be so doped or so heated isn't calculated.", "The remaining notes are on the crystal's structure and ground state.", "The gap in r²SCAN+rVV10 is typically 20 to 30% too narrow, by our tests."], "caution": "Some of these results are doubtful; see the notes after them.", "values": {"net_doping_per_cm3": [1e+18, 1e+19, 1e+20, 1e+21], "seebeck_coefficient_microvolt_per_K": {"300 K": [711, 513, 314, 111], "600 K": [755, 557, 358, 158], "900 K": [786, 588, 389, 191]}, "seebeck_coefficient_with_scattering_by_density_of_states_microvolt_per_K": {"300 K": [675, 477, 282, 107], "600 K": [761, 563, 365, 176], "900 K": [803, 605, 407, 212]}, "seebeck_coefficient_by_axis_microvolt_per_K": {"best conducting": {"300 K": [712, 513, 315, 111], "600 K": [752, 554, 355, 153], "900 K": [782, 584, 385, 186]}, "second": {"300 K": [707, 509, 310, 107], "600 K": [763, 565, 367, 173], "900 K": [801, 603, 405, 209]}, "third": {"300 K": [718, 520, 321, 115], "600 K": [754, 556, 356, 149], "900 K": [771, 573, 374, 169]}}, "conductivity_over_relaxation_time_1e18_per_ohm_m_s": {"300 K": [0.0052, 0.051, 0.5, 4.0], "600 K": [0.0031, 0.031, 0.31, 2.6], "900 K": [0.0024, 0.024, 0.24, 2.1]}, "conductivity_over_relaxation_time_by_axis_1e18_per_ohm_m_s": {"best conducting": {"300 K": [0.0096, 0.096, 0.94, 7.6], "600 K": [0.0058, 0.058, 0.57, 4.9], "900 K": [0.0044, 0.043, 0.43, 3.8]}, "second": {"300 K": [0.0041, 0.041, 0.4, 3.1], "600 K": [0.0025, 0.025, 0.25, 2.1], "900 K": [0.002, 0.02, 0.2, 1.9]}, "third": {"300 K": [0.0018, 0.018, 0.17, 1.4], "600 K": [0.0011, 0.011, 0.11, 0.94], "900 K": [0.00083, 0.0083, 0.082, 0.71]}}, "fermi_level_below_the_valence_band_top_eV": {"300 K": [-0.16, -0.1, -0.04, 0.03], "600 K": [-0.38, -0.26, -0.14, -0.01], "900 K": [-0.6, -0.42, -0.24, -0.05]}, "conductivity_mass_in_electron_masses": {"300 K": [5.5, 5.5, 5.6, 7.0], "600 K": [8.9, 9.0, 9.1, 11], "900 K": [12, 12, 12, 13]}, "seebeck_mass_in_electron_masses": {"300 K": [5.4, 5.4, 5.3, 4.1], "600 K": [3.8, 3.8, 3.8, 3.3], "900 K": [3.2, 3.2, 3.2, 3.0]}, "highest_power_factor_over_relaxation_time_1e10_W_per_m_K2_s": {"300 K": 7.0, "600 K": 7.0, "900 K": 7.8}, "doping_at_that_power_factor_per_cm3": {"300 K": 4e+20, "600 K": 6e+20, "900 K": 1e+21}, "seebeck_coefficient_at_that_power_factor_microvolt_per_K": {"300 K": 194, "600 K": 198, "900 K": 194}, "gap_of_these_bands_eV": 4.03}, "structure": {"cell": {"a": 6.81, "b": 8.608, "c": 8.865, "alpha": 110.48, "beta": 102.06, "gamma": 99.38}, "sites": [["N", "2i", 0.1586, 0.6995, 0.462], ["H", "2i", -0.009, 0.6675, 0.1094], ["H", "2i", 0.0222, 0.668, 0.4928], ["H", "2i", 0.1305, 0.9387, 0.4697], ["H", "2i", 0.1701, 0.3378, 0.7591], ["H", "2i", 0.1865, 0.5883, 0.3883], ["H", "2i", 0.2714, 0.3005, 0.3974], ["H", "2i", 0.2871, 0.8487, 0.3459], ["H", "2i", 0.2822, 0.7547, 0.5704], ["H", "2i", 0.3453, 0.4162, 0.5861], ["Hg", "1a", 0, 0, 0], ["Hg", "2i", 0.5024, 0.2509, 0.0009], ["C", "2i", 0.045, 0.2563, 0.7778], ["C", "2i", 0.1431, 0.8206, 0.3773], ["O", "2i", 0.2314, 0.3844, 0.4843], ["S", "2i", 0.1571, 0.0879, 0.811], ["Cl", "2i", 0.1348, 0.6812, 0.849], ["Cl", "2i", 0.4098, 0.1058, 0.2443], ["Cl", "2i", 0.4135, 0.5477, 0.1905]], "relaxed_in": "r²SCAN+rVV10", "starting_structure": "a measured one from the Crystallography Open Database"}, "ground_state": {"method": "r²SCAN+rVV10", "program": "dft", "energy_above_hull_meV_per_atom": 63, "magnetic_order": "none"}, "notes_on_the_results": {"notes": ["The holes are so heavy that they may hop rather than move in bands, which the calculation assumes.", "The bands are r²SCAN's, corrected by a fit to HSE06's own levels at 37 k-points. Near the edges the fit misses a point that is left out of it by about 2 meV, on average.", "The bands have a gap of 4.03 eV, against a gap of 3.21 eV in r²SCAN with spin–orbit coupling.", "Within 0.3 eV of their top, the valence bands have maxima at the zone-boundary point k = (0, 0, 0.5) (one valley), at the zone-boundary point k = (0.5, 0, −0.5) (one valley, 0.02 eV lower), at the zone-boundary point k = (0, 0.5, 0) (one valley, 0.13 eV lower) and at a point near k = (0.18, −0.27, 0.25) (2 valleys, 0.28 eV lower). Here k is in the reciprocal axes of the conventional cell. Valleys with a barrier of under 15 meV between them count as one."]}, "run_times": {"this_property": ["r²SCAN single point, 2 runs (37 atoms): 14 s (36 k-points) and 19 s (96 k-points) on 16 vCPUs (AMD EPYC).", "r²SCAN single point with band energies, 2 runs (37 atoms, 36 k-points): 12 s (bands at 38 k-points) and 19 s (bands at 92 k-points) on 16 vCPUs (AMD EPYC).", "r²SCAN+SOC single point with band energies, 5 runs (37 atoms, 36 k-points): from 63 s (bands at 7 k-points) to 4.5 min (bands at 88 k-points) on 16 vCPUs, summing to 10 min.", "Gaussian-process model of a hybrid's correction to the bands, 3 runs: 1 to 2 s each on 4 vCPUs (AMD EPYC), summing to 5 s.", "HSE06+SOC single point with band energies, 4 runs (37 atoms, 12 k-points, light settings): from 62 s (bands at 6 k-points) to 2.7 min (bands at 9 k-points) on 32 vCPUs, summing to 7.8 min.", "BoltzTraP2, band interpolation and Boltzmann transport (37 atoms, 14 bands, 204 irreducible k-points): 4 s on 4 vCPUs (AMD EPYC).", "BoltzTraP2, band interpolation and search for valleys (37 atoms, 14 bands, 204 irreducible k-points): 2 s on 4 vCPUs (AMD EPYC).", "Together these used 7.2 vCPU-hours."]}}